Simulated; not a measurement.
{"property": "formation energy and charge levels of a defect in a 2D semiconductor or insulator", "host": "monolayer MoS₂ (2H) under 2% biaxial tension", "formula": "MoS2", "defect": "an interstitial of Ti inside the layer", "symbol": "Ti_i", "series": ["Interstitials in monolayer MoS₂ under 2% biaxial tension, with what is put in changing", "Ti_i in monolayer MoS₂, with the biaxial strain changing"], "method": "Plane-wave PAW DFT in our DFT code, on a free-standing monolayer that repeats only in its plane, with no symmetry and no vibrations. r²SCAN+rVV10 made 108 rough relaxations in a cell of 48 sites at one k-point, from different sites, remade bonds, random moves and net spins, and from the lowest neutral shapes among 120 relaxations in a learned potential. The search had no starts from the learned potential PET-MAD. In 3,051 other cases its starts gave a neutral form over 0.1 eV (4% of a typical gap) below the other first starts' in 1.0%, and such a form of another defect in 2.4%. That test covered only neutral states. r²SCAN+rVV10 relaxed the lowest few at each charge in the main cell of 108 sites at Γ, and HSE06, which has no dispersion here, relaxed the lowest few of those, and each charge's shape at the next. r²SCAN+rVV10 also tried HSE06's lowest. rev-vdW-DF2 relaxed only r²SCAN+rVV10's lowest, or failing that HSE06's. Each of these three functionals has its own lattice, which is strained and held. Forces were brought under 0.025 eV/Å. The charges from −2 to +2 were tried. The screened hybrid is a single point on HSE06's structure. It is r²SCAN with a share of exact exchange that follows the sheet's calculated screening, from 6% at short range to 100% at long range. Spin–orbit coupling is only in the values that name it, which are single points with any moment along the normal. Each listed charge's lowest state in the main cell was tested by our DFT code's search for lower electronic states. A charged cell is corrected to a lone defect by our own form of the dielectric-slab correction (after Komsa and others, Phys. Rev. X 4, 031044), with r²SCAN+rVV10's static polarisabilities and the far atoms' potentials.", "lab_check_and_known_error": "This kind missed its lab check for levels, sites and ionisation energies, and passed it for the type of doping. The levels were measured by tunnelling in Mo and W dichalcogenides on substrates, while these sheets are free, and are themselves uncertain by 0.1 to 0.35 eV. With spin–orbit shifts added, HSE06's one-electron levels missed 21 measured depths by 0.30 eV on average (14% of the gap, against a mark of 10%), mostly by being shallower, and ordered 87% of clearly different pairs rightly. Its charge transition levels missed 12 by 0.29 eV (15%), the screened hybrid's by 0.27 (14%), and both ordered only 55% rightly. HSE06 had the measured type of doping in 24 of 26 cases, and the site, shape or spin in 10 of 14, some of them measured on thicker crystals, and two hosts' ionisation energies missed by 3% on average. Before doubtful measurements were set aside those were 25 of 29, 10 of 15 and, for three hosts, 6%. No formation energy was checked against a measurement. In r²SCAN+rVV10, and mostly in Mo and W dichalcogenides, a cell about twice as large moved formation energies and levels by 0.02 eV on average (under 1% of the mean energy or gap), though a shallow carrier's can move by 0.2. In that functional VASP repeated 49 formation energies to 0.02 eV on average (0.7% of their mean size), and 99 levels to under 0.01 eV (0.3% of the gap). In 59 cases from across this kind, a search with three times the starts found an HSE06 state that was over 0.1 eV lower (4% of a typical gap) at 10 of 195 charges, by up to 0.85 eV, though at none in a Mo or W dichalcogenide.", "definitions": "A defect counts as named while its guests stay near their sites and no other atom leaves its own by most of a bond. Other defects of the same atoms, such as swaps, weren't searched in full. Charge transition levels are thermodynamic, between the lowest shapes and spins found at each charge, and include the weakly screened energy of charging a sheet in vacuum. Of the band gaps, only the screened hybrid's and G₀W₀'s have that energy too, so a level just beyond another method's edge (a negative depth) can be inside a free sheet's gap. The screened hybrid's depths can be a few tenths of an eV too large, as its gap is mostly wider than G₀W₀'s and lacks spin–orbit coupling. A substrate or a dielectric would narrow the gap, and make donors and acceptors shallower. A carrier spreads over the cell if its mean weight on the outer half of the atoms is over 60% of that on all. A charge that is only such a carrier isn't counted, and a method that doesn't hold a charge has no value for its levels. A defect that is positive at mid-gap acts as a donor, and one that is negative as an acceptor, while a neutral one may still be a deep trap. There two charges are given where a level lies within 0.1 eV, and a neutral defect's spread carrier counts as given up. The screening length is 2π times the in-plane polarisability. One-electron levels are Kohn–Sham eigenvalues above that method's valence band, aligned by the far atoms with no charge correction. They're among the ten bands on either side of the last filled one, less those that spread over the cell. Without spin or spin–orbit coupling each holds two electrons. HSE06's solid reservoirs have r²SCAN+rVV10's cells, which are scaled to its own minimum unless they hold layers, chains or molecules. In a limit that is rich in one of the host's elements, the monolayer sets the other's, and no further compound is considered. A method in which the monolayer is unstable against its elements has no such limits. Heights count from the bent sheet, and nearest atoms are in Å from the defect's middle, with z along the normal. Moments are Hirshfeld's. A small v is a vacancy.", "notes": ["In HSE06 and r²SCAN+rVV10 neutral Ti_i is metastable, since the same atoms are lower as another defect, which is described at the end. No barrier between them was calculated, and no other neutral value is of that form.", "In HSE06 the level to the charge +2 lies well inside the valence band, and isn't listed.", "In HSE06 the level to the charge -2 lies well inside the conduction band, and isn't listed."], "host_values": {"lattice_constants_Å": {"HSE06": [3.213], "r²SCAN+rVV10": [3.236], "rev-vdW-DF2": [3.233]}, "bonds_in_HSE06_Å": {"Mo–S": [2.4]}, "band_gap_eV": {"HSE06": 1.75, "screened hybrid": 2.24, "r²SCAN+rVV10": 1.29, "rev-vdW-DF2": 1.31, "r²SCAN+rVV10 with spin–orbit coupling": 1.29}, "valence_band_from_the_vacuum_eV": {"HSE06": -6.28, "screened hybrid": -6.51, "r²SCAN+rVV10": -6.02, "rev-vdW-DF2": -6.06, "r²SCAN+rVV10 with spin–orbit coupling": -6.01}, "static_screening_length_in_r²SCAN+rVV10_Å": 43.9, "formation_energy_eV_per_formula_unit": {"HSE06": -2.88, "r²SCAN+rVV10": -2.74, "rev-vdW-DF2": -2.64}}, "formation_energy_when_neutral_eV": {"caution": "Some of these results are doubtful; see the notes after them.", "from hcp Ti": {"HSE06": 2.75, "r²SCAN+rVV10": 2.73, "rev-vdW-DF2": 3.0}, "notes_on_the_results": {"caution": ["At the charge 0 the same atoms were 1.1 eV lower as another defect, in HSE06, which isn't counted."]}}, "energy_released_as_the_free_neutral_atom_joins_the_sheet_eV": {"HSE06": 1.34, "r²SCAN+rVV10": 2.15, "rev-vdW-DF2": 2.4}, "charge_with_the_Fermi_level_at_mid_gap": {"HSE06": "0", "screened hybrid": "0", "r²SCAN+rVV10": "0", "rev-vdW-DF2": "0"}, "charges_stable_within_the_gap": {"HSE06": [1, 0, -1], "screened hybrid": [1, 0, -1]}, "charge_transition_levels": [{"transition": "(+1/0)", "caution": "Some of these results are doubtful; see the notes after them.", "from_the_vacuum_eV": {"HSE06": -5.86, "screened hybrid": -5.84, "r²SCAN+rVV10": -5.82, "rev-vdW-DF2": -5.89, "r²SCAN+rVV10 with spin–orbit coupling": -5.82}, "above_the_valence_band_eV": {"HSE06": 0.42, "screened hybrid": 0.67, "r²SCAN+rVV10": 0.2, "rev-vdW-DF2": 0.17, "r²SCAN+rVV10 with spin–orbit coupling": 0.2}, "below_the_conduction_band_eV": {"HSE06": 1.33, "screened hybrid": 1.57, "r²SCAN+rVV10": 1.1, "rev-vdW-DF2": 1.14, "r²SCAN+rVV10 with spin–orbit coupling": 1.09}, "notes_on_the_results": {"caution": ["At the charge +1 the same atoms were 1.2 eV lower as another defect, in r²SCAN+rVV10's rough search, which isn't counted. At the charge 0 the same atoms were 1.1 eV lower as another defect, in HSE06, which isn't counted."]}}, {"transition": "(0/-1)", "caution": "Some of these results are doubtful; see the notes after them.", "from_the_vacuum_eV": {"HSE06": -4.8, "screened hybrid": -4.8, "r²SCAN+rVV10": -4.86, "rev-vdW-DF2": -5.05, "r²SCAN+rVV10 with spin–orbit coupling": -4.85}, "above_the_valence_band_eV": {"HSE06": 1.48, "screened hybrid": 1.7, "r²SCAN+rVV10": 1.16, "rev-vdW-DF2": 1.01, "r²SCAN+rVV10 with spin–orbit coupling": 1.16}, "below_the_conduction_band_eV": {"HSE06": 0.27, "screened hybrid": 0.53, "r²SCAN+rVV10": 0.14, "rev-vdW-DF2": 0.3, "r²SCAN+rVV10 with spin–orbit coupling": 0.13}, "notes_on_the_results": {"caution": ["At the charge 0 the same atoms were 1.1 eV lower as another defect, in HSE06, which isn't counted."]}}], "agreement_of_the_methods": "HSE06, r²SCAN+rVV10 and rev-vdW-DF2 agree on the sign of the formation energy from the elements, and span 0.27 eV, or 9% of the largest. HSE06, screened hybrid, r²SCAN+rVV10 and rev-vdW-DF2 agree on its charge at mid-gap. From the vacuum, the 4 functionals' (+1/0) levels span 0.07 eV, or 4% of HSE06's gap. From the vacuum, the 4 functionals' (0/-1) levels span 0.25 eV, or 14% of HSE06's gap.", "states": [{"charge": 1, "method": "HSE06", "net_spin_μB": 3, "structure": "One Mo lies 1.10 Å along the normal from a site of Mo, with 3 S at 2.27 Å, 1 Ti at 2.42 Å and 6 Mo at 3.48 Å. From it, that site's other neighbours are 3 S at 3.59 Å. One Ti lies 1.32 Å along the normal from a site of Mo, with 3 S at 2.27 Å and 7 Mo at 2.42 and 3.55 (×6) Å.", "largest_moments_μB": ["Mo 1.34", "Mo 0.22", "Mo 0.22", "Mo 0.22", "Mo 0.22", "Mo 0.22", "Mo 0.22"], "Bader_charges_e": ["Mo +0.84", "Ti +1.56"], "one_electron_levels_in_the_gap_eV": {"HSE06": ["0.24: up, filled, 62% on Mo, 35% on S", "0.95: down, empty, 62% on Mo, 34% on S", "1.34 (×2): down, empty, 58% on Mo, 23% on S, 19% on Ti"], "r²SCAN+rVV10 with spin–orbit coupling": ["0.20: filled", "0.57: empty", "0.74 (×2): empty"]}, "charge_correction_eV": 0.77, "nearest_atoms": ["Mo 0.00 0.00 -1.08", "Ti 0.00 0.00 1.34", "S 1.90 -1.10 -1.65", "S 0.00 2.20 -1.65", "S -1.90 -1.10 -1.65", "S 0.00 2.24 1.72", "S 1.94 -1.12 1.72", "S -1.94 -1.12 1.72", "Mo -1.64 2.86 0.02", "Mo 1.63 2.86 0.02", "Mo -3.30 -0.02 0.02", "Mo -1.66 -2.85 0.02", "Mo 1.66 -2.85 0.02", "Mo 3.30 -0.02 0.02"], "next_states_found": [{"higher_by_eV": {"HSE06": 0.09}, "net_spin_μB": 1, "structure": "One Mo lies 1.06 Å along the normal from a site of Mo, with 3 S at 2.28 Å, 1 Ti at 2.41 Å and 6 Mo at 3.47 Å. From it, that site's other neighbours are 3 S at 3.57 Å. One Ti lies 1.35 Å along the normal from a site of Mo, with 3 S at 2.27 Å and 7 Mo at 2.41 and 3.57 (×6) Å."}]}, {"charge": 0, "method": "HSE06", "net_spin_μB": 2, "structure": "One Ti lies 1.47 Å from the sheet's middle plane, in line with a site of Mo along the normal, with 3 S at 2.27 Å and 7 Mo at 2.40 and 3.58 (×6) Å. Of the host's atoms, these have drawn apart: Mo–S from 2.40 to 3.54 Å (×2) and Mo–S from 2.40 to 3.55 Å.", "largest_moments_μB": ["Mo 1.34", "Mo 0.07", "Mo 0.07", "Mo 0.07", "Mo 0.07", "Mo 0.07", "Mo 0.07"], "Bader_charges_e": ["Ti +1.56"], "one_electron_levels_in_the_gap_eV": {"HSE06": ["0.01 (×2): up, filled, 72% on Mo, 27% on S", "0.48: up, filled, 62% on Mo, 36% on S", "0.56: down, filled, 61% on Mo, 35% on S", "1.50 (×2): down, empty, 57% on Mo, 24% on S, 18% on Ti"], "r²SCAN+rVV10 with spin–orbit coupling": ["0.00: filled", "0.05: filled", "0.43: filled", "0.50: filled", "0.91 (×2): empty"]}, "nearest_atoms": ["Ti 0.00 0.00 1.43", "S 1.94 -1.12 1.76", "S 0.00 2.25 1.76", "S -1.95 -1.12 1.76", "Mo 0.00 0.00 -0.98", "Mo 3.29 0.00 0.03", "Mo 1.65 -2.85 0.03", "Mo 1.64 2.85 0.03", "Mo -1.65 -2.85 0.03", "Mo -1.65 2.85 0.03", "Mo -3.30 0.00 0.03"], "next_states_found": [{"higher_by_eV": {"HSE06": 0.12}, "net_spin_μB": 0, "structure": "One Mo lies 0.54 Å along the normal and 0.96 Å sideways from a site of Mo, with 6 S at 2.31 (×2), 2.58 (×3) and 2.93 Å, 1 Ti at 2.39 Å and 4 Mo at 2.70 (×2) and 3.50 (×2) Å. From it, that site's other neighbours are 1 S at 4.50 Å. One Ti lies 1.20 Å along the normal and 0.58 Å sideways from a site of Mo, with 4 S at 2.22, 2.36 (×2) and 2.40 Å and 5 Mo at 2.39, 2.99 (×2) and 3.58 (×2) Å. The sheet bends by 0.2 Å across the cell."}]}, {"charge": -1, "method": "HSE06", "net_spin_μB": 1, "structure": "One Mo lies 1.06 Å along the normal and 0.05 Å sideways from a site of Mo, with 1 Ti at 2.27 Å, 3 S at 2.28 Å and 6 Mo at 3.42 (×2) and 3.49 (×4) Å. From it, that site's other neighbours are 3 S at 3.54 and 3.59 (×2) Å. One Ti lies 1.22 Å along the normal and 0.08 Å sideways from a site of Mo, with 7 Mo at 2.27, 3.45 (×2), 3.54 (×2) and 3.57 (×2) Å and 3 S at 2.30 Å.", "largest_moments_μB": ["Mo 0.70", "Mo 0.18", "Mo 0.18", "Mo -0.08", "Mo -0.07"], "Bader_charges_e": ["Mo +0.77", "Ti +1.49"], "one_electron_levels_in_the_gap_eV": {"HSE06": ["0.29: up, filled, 70% on Mo, 25% on S, 5% on Ti", "0.51: up, filled, 67% on Mo, 25% on S, 8% on Ti", "0.71: up, filled, 61% on Mo, 36% on S", "0.73 (×2): down, filled, 61% on Mo, 30% on S, 8% on Ti", "1.63: down, empty, 60% on Mo, 23% on S, 16% on Ti"], "r²SCAN+rVV10 with spin–orbit coupling": ["0.05: filled", "0.30: filled", "0.50: filled", "0.66 (×2): filled", "0.68: filled", "1.03: empty"]}, "charge_correction_eV": 0.71, "nearest_atoms": ["Mo -0.01 -0.01 -1.04", "Ti 0.01 0.01 1.24", "S -1.91 -1.10 -1.68", "S -0.08 2.18 -1.68", "S 1.85 -1.15 -1.68", "S -0.08 2.24 1.77", "S 1.90 -1.19 1.77", "S -1.94 -1.11 1.73", "Mo -3.34 -0.03 0.01", "Mo -1.70 -2.87 0.01", "Mo 1.53 2.86 0.02", "Mo 3.24 -0.10 0.02", "Mo -1.71 2.85 0.02", "Mo 1.61 -2.90 0.02", "S 3.13 1.81 1.51", "S 3.13 1.81 -1.47"]}], "lowest_neutral_shapes_of_the_search": [{"method": "r²SCAN+rVV10, roughly, in the small cell", "above_the_lowest_eV": 0.0, "net_spin_μB": 2, "structure": "One Mo lies 1.07 Å along the normal from a site of Mo, with 3 S at 2.27 Å, 1 Ti at 2.39 Å and 6 Mo at 3.45 (×3) and 3.47 (×3) Å. From it, that site's other neighbours are 3 S at 3.59 Å. One Ti lies 1.32 Å along the normal from a site of Mo, with 3 S at 2.28 Å and 7 Mo at 2.39, 3.54 (×2) and 3.56 (×4) Å."}, {"method": "r²SCAN+rVV10, roughly, in the small cell", "above_the_lowest_eV": 0.16, "net_spin_μB": 0, "structure": "One Mo lies 0.56 Å along the normal and 0.95 Å sideways from a site of Mo, with 6 S at 2.31 (×2), 2.57, 2.60 (×2) and 2.97 Å, 1 Ti at 2.40 Å and 4 Mo at 2.71 (×2) and 3.50 (×2) Å. From it, that site's other neighbours are 1 S at 4.51 Å. One Ti lies 1.21 Å along the normal and 0.59 Å sideways from a site of Mo, with 4 S at 2.23, 2.35 (×2) and 2.42 Å and 5 Mo at 2.40, 2.99 (×2), 3.57 and 3.60 Å. The sheet bends by 0.2 Å across the cell."}, {"method": "r²SCAN+rVV10, roughly, in the small cell", "above_the_lowest_eV": 0.23, "net_spin_μB": 0, "structure": "One S lies 0.66 Å outwards and 0.91 Å sideways from a site of S, with 1 Ti at 2.20 Å and 2 Mo at 2.54 and 2.71 Å. From it, that site's other neighbours are 1 Mo at 4.13 Å. One Ti lies 0.18 Å inwards and 1.23 Å sideways from a site of S, with 4 S at 2.20, 2.38, 2.41 and 2.64 Å and 4 Mo at 2.41, 2.53, 2.97 and 3.36 Å. The sheet bends by 0.2 Å across the cell."}, {"method": "r²SCAN+rVV10, roughly, in the small cell", "above_the_lowest_eV": 0.38, "net_spin_μB": 0, "structure": "One Mo lies in the sheet's middle plane, in a hollow, with 1 Ti at 2.34 Å, 2 Mo at 2.40 Å and 6 S at 2.42 (×4) and 2.46 (×2) Å. One Ti lies 0.57 Å sideways from a site of Mo, with 6 S at 2.27 (×2), 2.71 (×2) and 2.81 (×2) Å and 5 Mo at 2.34, 2.80, 2.86, 3.27 and 3.40 Å. Of the host's atoms, these have drawn together: Mo–Mo from 3.24 to 2.85 Å, Mo–Mo from 3.24 to 2.87 Å and Mo–Mo from 3.24 to 2.88 Å (×2)."}], "the_same_neutral_atoms_as_another_defect": {"lower_by_eV": {"HSE06": 1.15, "r²SCAN+rVV10": 1.06}, "method": "HSE06", "net_spin_μB": 0, "structure": "One S lies 1.31 Å outwards and 0.95 Å sideways from a site of S, with 1 Ti at 2.12 Å and 1 Mo at 2.76 Å. From it, that site's other neighbours are 2 Mo at 3.92 Å. One Ti lies 0.43 Å outwards and 0.96 Å sideways from a site of S, with 3 S at 2.12 and 2.48 (×2) Å and 4 Mo at 2.63 (×2), 3.26 and 3.42 Å."}, "run_times": ["r²SCAN+rVV10 single point in our DFT code (48 atoms): 21 s on 4 vCPUs (Intel Xeon).", "r²SCAN+rVV10 rough relaxations of the search, up to eight in turn, in our DFT code, 21 runs (49 atoms): 52 to 1,811 s each on 4 vCPUs (AMD EPYC 9755).", "relaxations with a learned potential, and not DFT (49 atoms): 13 s on one shared H100.", "r²SCAN+rVV10 single point in our DFT code, 7 runs (108 to 109 atoms): 36 to 196 s each on 16 vCPUs (AMD EPYC 9755, Intel Xeon).", "r²SCAN+rVV10 relaxation in our DFT code, 12 runs (109 atoms): 94 to 456 s each on 16 vCPUs (AMD EPYC 9755).", "HSE06 single point in our DFT code (108 atoms): 9 s on one H200.", "HSE06 relaxation in our DFT code, 8 runs (109 atoms): 12 to 23 s each on one H100.", "r²SCAN+rVV10 search for a lower electronic state in our DFT code, 8 runs (109 atoms): 400 to 763 s each on 16 vCPUs (AMD EPYC 9755).", "HSE06 search for a lower electronic state in our DFT code, 7 runs (109 atoms): 30 to 67 s each on one H100.", "screened hybrid single point in our DFT code (108 atoms): 485 s on 16 vCPUs (AMD EPYC).", "screened hybrid single point with a search for a lower electronic state in our DFT code, 5 runs (109 atoms): 47 to 101 s each on one H100.", "rev-vdW-DF2 single point in our DFT code (108 atoms): 69 s on 16 vCPUs (Intel Xeon).", "rev-vdW-DF2 relaxation with a search for a lower electronic state in our DFT code, 5 runs (109 atoms): 127 to 473 s each on 16 vCPUs (AMD EPYC 9755).", "r²SCAN+rVV10 spin–orbit single point in our DFT code (108 atoms): 188 s on 32 vCPUs (Intel Xeon).", "r²SCAN+rVV10 spin–orbit single point with a search for a lower electronic state in our DFT code, 5 runs (109 atoms): 19 to 37 s each on one H100."]}